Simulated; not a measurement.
{"formula": "Na2SnF4", "space_group": "C2/c", "property": "orbital make-up of the electronic states", "method": {"name": "r²SCAN, with Löwdin's projections of the states", "program": "our DFT code", "known_error": "In our tests on 61 crystals, our DFT code and VASP agreed within 0.05 eV on a centre and 1 point on a share nine times in ten, but another choice of orbitals often changes a share by 10 to 60% of itself, and typically moves a centre by 0.1 eV, or by 0.3 for an early metal's d and 0.7 for a metal's p."}, "notes": ["Our DFT code projects the states on free atoms' orbitals, made orthogonal by Löwdin's method, and our own script averages over energy, so counts and shares are approximate.", "A shell's centre is the mean energy of the middle 80% of its filled states, over all its element's atoms, and its marks are the means around their 10% and 90% points. Its count includes its share of the bonds, so a formally empty shell has one too.", "What a shell has below the lowest energy that is counted, as in the 2s bands of N, O and F, is left out, so its count can be short.", "Energies are from the valence-band top, and states are counted down to −12 eV, or −17 for Sn 5s. A shell may have gaps between its marks, so its centre is a mean and needn't be a level. Weight in a distant band can pull a mark far out, and the centre too.", "The shares of the highest filled and the lowest empty state are means over any states that are degenerate with them. Those within 0.3 eV can differ, since a flatter band nearby can outweigh that state.", "The rest of the states lies in shells that aren't named, such as most elements' outer s, or in no orbital, as between the atoms. Most metals' empty p shells aren't projected on, so their neighbours' counts and shares take in part of that weight.", "These states are calculated without spin–orbit coupling, which would split Sn 5p.", "The remaining notes are on the crystal's structure and ground state.", "The gap of a halide in r²SCAN is typically 25 to 35% too narrow, by our tests."], "structure": {"cell": {"a": 10.966, "b": 5.86, "c": 7.747, "beta": 121.09}, "sites": [["Na", "8f", 0.1747, 0.1178, 0.3061], ["Sn", "4e", 0, 0.5967, 0.25], ["F", "8f", 0.0332, 0.3113, 0.4345], ["F", "8f", 0.2253, 0.4975, 0.3649]], "relaxed_in": "r²SCAN", "starting_structure": "a calculated one from the Alexandria database"}, "values": {"filled_shells": {"Sn 5s": {"electrons_per_atom": 1.6, "centre_eV": -3.21, "lower_mark_eV": -6.9, "upper_mark_eV": -0.1}, "Sn 5p": {"electrons_per_atom": 1.0, "centre_eV": -2.93, "lower_mark_eV": -4.8, "upper_mark_eV": -0.1}, "F 2p": {"electrons_per_atom": 5.7, "centre_eV": -3.47, "lower_mark_eV": -5.0, "upper_mark_eV": -2.6}}, "shares_within_0.3_eV_of_the_valence_band_top_percent": {"Sn 5s": 41, "F 2p": 35, "Sn 5p": 20, "the rest": 4}, "shares_within_0.3_eV_of_the_conduction_band_bottom_percent": {"Sn 5p": 50, "F 2p": 10, "Sn 5s": 2, "the rest": 37}, "shares_of_the_highest_filled_state_percent": {"Sn 5s": 42, "F 2p": 33, "Sn 5p": 22, "the rest": 2}, "shares_of_the_lowest_empty_state_percent": {"Sn 5p": 49, "F 2p": 11, "the rest": 39}}, "ground_state": {"method": "r²SCAN", "program": "our DFT code", "energy_above_hull_meV_per_atom": 63, "magnetic_order": "none"}, "run_times": {"this_property": ["Our DFT code, r²SCAN single point with density of states (14 atoms, 6×6×6 k-mesh, 12×12×12 k-mesh for the density of states): 66 s on 16 vCPUs (Intel Xeon)."]}}